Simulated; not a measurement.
{"formula": "Cr2Ni6Ir", "space_group": "Fmmm", "property": "magnetic ground state among collinear orders", "method": {"name": "r²SCAN", "program": "dft", "known_error": "On metals of V to Ni other than oxides and halides in our tests, it told rightly whether a magnet has a net moment or is an antiferromagnet in 82 of 96, made strong magnets' net moments 14% too large on average, and gave moments to 13 of 22 that have no magnetic order. Its competing phases and elements may have used any of our builds. Put on one zero, their energies agreed within 0.13 meV per atom in nine of ten, but about one magnetic run in fifty ended in another state."}, "notes": ["The moments are spins alone, and a site's is that within a sphere whose radius is about 0.4 of its atom's shortest bond.", "A label such as Ni1 counts that element's sites, in the structure's order.", "The values with spin–orbit coupling rest on a further run, with no atom moved and the spins started along c. All the others leave it out.", "r²SCAN puts the magnetic metals Cr, Fe and Co too low in energy beside many of their compounds, so one that has been made can seem unstable, most of all where that element is among its competing phases.", "Plain r²SCAN's moments in the antiferromagnetic metals that we tested were about right where the measured ones are large, but 1 to 2 μB too high where those are about 2 μB or less. Plain r²SCAN also gives moments, small or large, to many metals that have no magnetic order."], "caution": "Some of these results are doubtful; see the notes after them.", "values": {"magnetic_order": "antiferromagnetic", "kind_of_order_is_decided_in_this_method": true, "net_moment_μB_per_formula_unit": 0.0, "site_moments_μB": {"Cr": [2.46, -2.46], "Ni1": [0.44, -0.44], "Ni2": [0.31, -0.31], "Ir": [0.43, -0.43]}, "with_spin_orbit": {"sizes_of_spin_moments_μB": {"Cr": 2.44, "Ni": 0.3, "Ir": 0.4}}, "without_it_on_the_same_k_points": {"sizes_of_spin_moments_μB": {"Cr": 2.45, "Ni": {"from": 0.31, "to": 0.43}, "Ir": 0.43}}, "list_of_orders": [{"order": "spins opposed in all of the Cr–Cr pairs at 2.65 Å, none at 3.48 Å, all at 5.54 Å and none at 5.58 Å", "energy_meV_per_magnetic_atom": -100}, {"order": "the ground state's order (spins opposed in all of the Cr–Cr pairs at 2.65 Å, none at 3.48 Å, none at 5.54 Å and all at 5.58 Å)", "energy_meV_per_magnetic_atom": -100}, {"order": "spins opposed in half of the Cr–Cr pairs at 2.65 Å, all at 3.48 Å, half at 5.54 Å and half at 5.58 Å", "energy_meV_per_magnetic_atom": -32}, {"order": "spins opposed in all of the Cr–Cr pairs at 2.65 Å, all at 3.48 Å, none at 5.54 Å and all at 5.58 Å", "energy_meV_per_magnetic_atom": -1.4}, {"order": "parallel spins", "energy_meV_per_magnetic_atom": 0}]}, "structure": {"cell": {"a": 3.616, "b": 10.531, "c": 10.796}, "sites": [["Cr", "8i", 0, 0, 0.3358], ["Ni", "8h", 0, 0.3298, 0], ["Ni", "16m", 0, 0.1688, 0.1682], ["Ir", "4a", 0, 0, 0]], "relaxed_in": "r²SCAN", "starting_structure": "a calculated one from the Alexandria database"}, "ground_state": {"method": "r²SCAN", "program": "dft", "energy_above_hull_meV_per_atom": 71}, "notes_on_the_results": {"notes": ["By their coarse meshes of k-points, the list's energies can be several meV off.", "Spins are opposed in all of the Cr–Cr pairs at 2.59 Å and in none at 3.54 Å. The spins form alternating (110) layers, 1.7 Å apart.", "This is the lowest state found from 12 collinear starts. The list's distances and energies, per Cr, are from rougher runs with fewer k-points, on the structure relaxed from parallel spins. With the two compared states relaxed and with the full k-points, this state lies 107 meV per Cr below parallel spins. The order that is lowest in the list ends 1.5 meV per Cr above this one. The list leaves out further states, from +5.3 up."]}}